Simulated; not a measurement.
{"formula": "Gd6CoTe2", "space_group": "P-62m", "property": "relaxed structure and formation energy", "method": {"name": "r²SCAN+rVV10", "program": "dft", "known_error": "On compounds with a large volume per atom in our tests, it missed measured formation enthalpies by 0.06 eV per atom and volumes by 1.7% on average. Its competing phases and elements may have used one too. Put on one zero, their energies agreed within 0.13 meV per atom in nine of ten, but about one magnetic run in fifty ended in another state."}, "notes": ["A learned potential took the relaxation's first steps, and DFT finished it. No distortion of lower symmetry was looked for, except any that an order of spins or orbitals brings, so the crystal may be unstable against one.", "The values with spin–orbit coupling rest on a further run, with no atom moved and the spins started along c. All the others leave it out.", "The hull is built from a list of measured and predicted phases of these elements, in the same method. Most of those were relaxed by a learned potential and then loosely by DFT, which in a few left the potential's cell as it was.", "In our tests the cohesive energies of 22 transition metals missed by 0.4 eV per atom on average, and a compound carries its elements' errors in proportion.", "The states at the Fermi level are averaged over about 0.1 eV.", "A label such as Gd1 counts that element's sites, in the structure's order.", "Our list of phases has no other structure of this formula, so none was compared.", "r²SCAN+rVV10 can give a metal moments that are too large, or that the real one lacks, and can choose the wrong order."], "values": {"formation_energy_eV_per_atom": -0.742, "energy_above_hull_meV_per_atom": 19, "cohesive_energy_eV_per_atom": 4.71, "band_gap_eV": 0.0, "states_at_fermi_level_per_eV_per_atom": 0.8, "unenhanced_sommerfeld_coefficient_mJ_per_K2_per_mol_of_atoms": 1.9, "density_g_per_cm3": 8.61, "volume_Å3_per_atom": 26.95, "magnetic_order": "ferrimagnetic", "kind_of_order_is_decided_in_this_method": true, "net_moment_μB_per_formula_unit": 46.59, "formation_energy_with_spin_orbit_eV_per_atom": -0.741, "band_gap_with_spin_orbit_eV": 0.0, "states_at_fermi_level_with_spin_orbit_per_eV_per_atom": 0.82, "dimensions_of_bonding": 3, "is_polar": false, "nearest_neighbours_Å": {"Gd–Co": 2.82, "Gd–Te": 3.23}, "neighbours": {"Gd1": "4 Te at 3.23 Å, 1 Co at 3.43 Å and 6 Gd at 3.58 Å", "Gd2": "2 Co at 2.82 Å (89° apart), 2 Te at 3.28 Å and 8 Gd (2 at 3.48 and 6 at 3.58 Å)", "Co": "9 Gd (6 at 2.82 and 3 at 3.43 Å)", "Te": "9 Gd (6 at 3.23 and 3 at 3.28 Å)"}, "shortest_distances_of_other_pairs_Å": {"Co–Co": 3.95}, "lowest_mixture_of_other_formulas": [{"formula": "Gd5Co2Te2", "space_group": "Cmcm", "share_of_atoms": 0.5, "formation_energy_eV_per_atom": -0.8, "structure_is_by_analogy": true}, {"formula": "Gd", "share_of_atoms": 0.278}, {"formula": "GdTe", "space_group": "P-6m2", "share_of_atoms": 0.222, "formation_energy_eV_per_atom": -1.622, "structure_is_from": "the Materials Project"}], "energy_above_that_mixture_meV_per_atom": 19}, "structure": {"cell": {"a": 8.419, "c": 3.951}, "sites": [["Gd", "3f", 0.4073, 0, 0], ["Gd", "3g", 0.7616, 0, 0.5], ["Co", "1a", 0, 0, 0], ["Te", "2d", "1/3", "2/3", 0.5]], "relaxed_in": "r²SCAN+rVV10", "before_relaxation": {"source": "a calculated one from the Open Quantum Materials Database", "space_group": "P-62m", "cell": {"a": 8.438, "c": 3.924}, "sites": [["Gd", "3f", 0.4043, 0, 0], ["Gd", "3g", 0.7636, 0, 0.5], ["Co", "1a", 0, 0, 0], ["Te", "2d", "1/3", "2/3", 0.5]]}}, "notes_on_the_results": {"notes": ["Through its 4 Te, Gd1 shares edges with 8 Gd, and corners with 16 Gd (Gd–Te–Gd 67 to 142°). Through its 2 Te, Gd2 shares edges with 2 Gd, and corners with 12 Gd (Gd–Te–Gd 67 to 142°). That count leaves out Co.", "The formation energy is relative to ferromagnetic hcp Gd, ferromagnetic fcc Co (lower in r²SCAN+rVV10 than its usual form) and trigonal Te.", "The relaxed crystal is itself among the listed phases, one built by analogy with a form of Tb₆CoTe₂."]}, "run_times": {"relaxation_and_ground_state": ["r²SCAN+rVV10 single point, 2 runs (9 atoms, spin-polarised): 2.9 min (250 k-points, light settings) and 6.8 min (54 k-points) on 4 vCPUs (AMD EPYC).", "r²SCAN+rVV10 single point, 6 runs (spin-polarised, light settings): from 68 s (9 atoms, 250 k-points) to 5.9 min (18 atoms, 180 k-points) on 16 vCPUs (AMD EPYC), summing to 17 min.", "r²SCAN+rVV10 relaxation (9 atoms, 250 k-points, spin-polarised, 6 steps): 49 s on 16 vCPUs (AMD EPYC).", "r²SCAN+rVV10 single point, 3 runs (9 atoms, 250 k-points, spin-polarised, light settings): 39 to 60 s each on 4 vCPUs (AMD EPYC), summing to 2.5 min.", "r²SCAN+rVV10 single point, 17 runs (spin-polarised): from 24 s (9 atoms, 360 k-points, light settings) to 90 s (18 atoms, 180 k-points, light settings) on 16 vCPUs (AMD EPYC), summing to 12 min.", "r²SCAN+rVV10 single point with band energies (9 atoms, 468 k-points, bands at 108 k-points, spin-polarised): 54 s on 16 vCPUs (AMD EPYC).", "r²SCAN+rVV10 single point with density of states (9 atoms, 128 k-points, 1,024-point k-mesh for the density of states, spin-polarised): 34 s on 16 vCPUs (AMD EPYC).", "r²SCAN+rVV10+SOC single point with density of states (9 atoms, 128 k-points, 1,024-point k-mesh for the density of states): 5.5 min on 16 vCPUs (AMD EPYC).", "Together these used 10 vCPU-hours."]}}